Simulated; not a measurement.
{"formula": "Ta3N5", "space_group": "Cmcm", "property": "an insulator's quasiparticle gap, as photoemission measures it", "method": {"name": "a repeat of G₀W₀, starting from the crystal as relaxed in r²SCAN", "program": "VASP 6.6.1", "settings": {"start": "r²SCAN"}, "as_run": ["G₀W₀ was repeated only on a coarser k-mesh and with the smaller bases, with no estimate of the repeat's own error. The corrections for finer meshes and for the largest basis are our DFT code's in both results, and are unchecked."], "by_quantity": ["band gap, least direct gap: G₀W₀ from r²SCAN"], "the_first_calculation_in_general": "One step of many-body perturbation theory corrects a starting functional's band edges for screened exchange and correlation. Excitons, phonons and spin–orbit coupling, which usually lower absorption edges, are left out. Started from r²SCAN it averaged 0.1 eV above 24 simple solids' measured gaps, and started from HSE06 0.3, scattering by 0.2. From r²SCAN, shallow filled d levels left gaps too narrow, by 1.4 eV in CuCl and 0.5 in ZnO, probably partly because our basis is incomplete. Our DFT code calculates the quasiparticle levels. Our own scripts extrapolate them in plane waves and k-points, interpolate the corrections onto the crystal's denser bands, and for heavy atoms may estimate spin–orbit coupling from its effect in r²SCAN."}, "caution": "Some of these results are doubtful; see the notes after them.", "structure": {"cell": {"a": 3.873, "b": 10.261, "c": 10.296}, "sites": [["Ta", "4c", 0, 0.1968, 0.25], ["Ta", "8f", 0, 0.1333, 0.56], ["N", "4c", 0, 0.763, 0.25], ["N", "8f", 0, 0.047, 0.1188], ["N", "8f", 0, 0.3079, 0.0741]], "relaxed_in": "r²SCAN", "starting_structure": "a measured one from the Crystallography Open Database"}, "values": {"band_gap_by_G₀W₀_from_r²SCAN_in_eV": 2.26, "least_direct_gap_by_G₀W₀_from_r²SCAN_in_eV": 2.51, "excess_of_the_least_direct_gap_over_the_band_gap_by_G₀W₀_from_r²SCAN_in_eV": 0.26}, "notes_on_the_results": {"notes": ["VASP repeated G₀W₀ from r²SCAN on the ground state's structure, with its own PAW files, on 4 k-points. A band edge lies off that mesh, so the two codes are taken to differ there as they do on it. VASP also repeated the runs that extrapolate the basis, up to a cutoff of 165 eV in the screening, on a coarse mesh. The corrections for finer meshes and higher cutoffs are our DFT code's.", "Band gap by G₀W₀: 2.26 eV with VASP's runs in place of those of our DFT code, against 2.19 from our DFT code alone. The least direct gap is 2.51 eV, against 2.45.", "G₀W₀ was repeated only on a coarser k-mesh and with the smaller bases, with no estimate of the repeat's own error. The corrections for finer meshes and for the largest basis are our DFT code's in both results, and are unchecked."]}, "run_times": {"this_calculation": ["VASP, G₀W₀@r²SCAN quasiparticle energies with their ground state, 3 runs (16 atoms, 4 k-points): from 3.5 min (560 bands, 105 eV screening cutoff) to 18 min (1,056 bands, 165 eV screening cutoff) on 16 vCPUs, summing to 36 min."]}}